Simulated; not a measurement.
{"formula": "MnInVF6", "space_group": "C2", "property": "magnetic ground state among collinear orders", "method": {"name": "r²SCAN+U (U = 1.7 eV on Mn and 1 eV on V)", "program": "dft", "known_error": "On oxides and halides with a U in our tests, it told rightly whether a magnet has a net moment or is an antiferromagnet in 158 of 184, missed measured ordered moments by 0.3 μB on average, and gave an order to 10 of 11 that really have none. Its competing phases and elements may have used one too. Put on one zero, their energies agreed within 0.13 meV per atom in nine of ten, but about one magnetic run in fifty ended in another state."}, "notes": ["The moments are spins alone, and a site's is that within a sphere whose radius is about 0.4 of its atom's shortest bond.", "A label such as F3 counts that element's sites, in the structure's order.", "In our tests on five chlorides and bromides, the gap in r²SCAN with a U was up to 1.5 eV too narrow. We have tested no fluoride, whose gap may be several eV too narrow.", "With a U, an order of the d orbitals can distort a crystal far more than it really does."], "caution": "Some of these results are doubtful; see the notes after them.", "values": {"magnetic_order": "ferromagnetic", "kind_of_order_is_decided_in_this_method": false, "net_moment_μB_per_formula_unit": 7.0, "magnetisation_T": 0.54, "site_moments_μB": {"Mn": 4.26, "V": 1.54, "F3": 0.05}, "list_of_orders": [{"order": "parallel spins", "energy_meV_per_magnetic_atom": 0}, {"order": "spins opposed in none of the Mn–V pairs at 3.17 Å, none at 3.20 Å and all of the Mn–Mn pairs at 5.78 Å", "energy_meV_per_magnetic_atom": 0.1}, {"order": "spins opposed in half of the Mn–V pairs at 3.17 Å, none at 3.20 Å and all of the Mn–Mn pairs at 5.78 Å", "energy_meV_per_magnetic_atom": 2.4}, {"order": "spins opposed in all of the Mn–V pairs at 3.17 Å, none at 3.20 Å and none of the Mn–Mn pairs at 5.78 Å", "energy_meV_per_magnetic_atom": 4.7}, {"order": "Mn opposed to V (spins opposed in all of the Mn–V pairs at 3.17 Å, all at 3.20 Å and none of the Mn–Mn pairs at 5.78 Å)", "energy_meV_per_magnetic_atom": 7.9}]}, "structure": {"cell": {"a": 5.537, "b": 9.489, "c": 5.779, "beta": 90.11}, "sites": [["Mn", "2a", 0, 0, 0], ["In", "2b", 0, 0.6805, 0.5], ["V", "2a", 0, 0.3372, 0], ["F", "4c", 0.1251, 0.1809, 0.1823], ["F", "4c", 0.1704, 0.4703, 0.1881], ["F", "4c", 0.201, 0.8519, 0.1922]], "relaxed_in": "r²SCAN+U (U = 1.7 eV on Mn and 1 eV on V)", "starting_structure": "a calculated one from the Alexandria database"}, "ground_state": {"method": "r²SCAN+U", "program": "dft", "energy_above_hull_meV_per_atom": 53}, "notes_on_the_results": {"notes": ["By their coarse meshes of k-points, the list's energies can be several meV off.", "The crystal's relaxation began in space group P312 with 9 atoms in the primitive cell, and didn't keep that symmetry.", "The magnetic order is undecided, since the lowest states are too close to rank with confidence. One of them has opposed spins and no net moment, and the values are for another.", "This is the lowest state found from 13 collinear starts. The list's distances and energies, per Mn or V atom, are from rougher runs with fewer k-points, on the structure relaxed from parallel spins. With the full k-points, and relaxed only where that promised a gain, the best other state lies 0.1 meV per Mn or V atom higher. The gap depends on the order: in r²SCAN+U and on the same k-points, another state, with opposed spins and no net moment, has a gap that is 0.13 eV wider. The list leaves out further states, from +2.4 up.", "The electrons with a U may settle in several states, and this is the lowest that a search found in this cell. The orbitals with a U have less symmetry than the starting structure, and the atoms were free to follow. A run that starts from free atoms' orbitals, with high parallel spins, ends instead in another insulating state. That lies 3 meV per atom above the lowest state that a search of the orbitals finds, with both on a starting guess that a learned potential had relaxed and DFT hadn't."]}}